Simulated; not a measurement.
{"formula": "PtZnIn", "space_group": "P-62m", "property": "relaxed structure and formation energy", "method": {"name": "r²SCAN", "program": "our DFT code", "known_error": "On alloys and other crystals with few anions or none in our tests, it missed measured formation enthalpies by 0.05 eV per atom and volumes by 1.5% on average. Its competing phases and elements may have used any of our builds. Put on one zero, their energies agreed within 0.13 meV per atom in nine of ten, but about one magnetic run in fifty ended in another state."}, "notes": ["A learned potential took the relaxation's first steps, and DFT finished it. No distortion of lower symmetry was looked for, except any that an order of spins or orbitals brings, so the crystal may be unstable against one.", "The values with spin–orbit coupling rest on a further run, with no atom moved. All the others leave it out. In our tests on six compounds, our DFT code and VASP differed by 0.01 eV per atom on average in the coupling's effect on the formation energy.", "The hull is built from a list of measured and predicted phases of these elements, in the same method. Most of those were relaxed by a learned potential and then loosely by DFT, which in a few left the potential's cell as it was.", "In our tests the cohesive energies of 22 transition metals missed by 0.4 eV per atom on average, and a compound carries its elements' errors in proportion.", "The states at the Fermi level are averaged over about 0.1 eV.", "A label such as Pt1 counts that element's sites, in the structure's order.", "The formation energy is relative to fcc Pt, hcp Zn and tetragonal In.", "Our list of phases has no other structure of this formula, so none was compared."], "values": {"formation_energy_eV_per_atom": -0.48, "energy_above_hull_meV_per_atom": 80, "cohesive_energy_eV_per_atom": 3.66, "band_gap_eV": 0.0, "states_at_fermi_level_per_eV_per_atom": 0.27, "unenhanced_sommerfeld_coefficient_mJ_per_K2_per_mol_of_atoms": 0.63, "density_g_per_cm3": 11.84, "volume_Å3_per_atom": 17.55, "magnetic_order": "none", "formation_energy_with_spin_orbit_eV_per_atom": -0.455, "band_gap_with_spin_orbit_eV": 0.0, "states_at_fermi_level_with_spin_orbit_per_eV_per_atom": 0.27, "dimensions_of_bonding": 3, "is_polar": false, "nearest_neighbours_Å": {"Pt–Zn": 2.59, "Pt–In": 2.77}, "neighbours": {"Pt1": "6 Zn at 2.59 Å and 3 In at 2.77 Å", "Pt2": "3 Zn at 2.62 Å and 6 In at 2.84 Å", "Zn": "4 Pt (2 at 2.59 and 2 at 2.62 Å), 6 In (2 at 3.05 and 4 at 3.08 Å) and 2 Zn at 3.06 Å", "In": "5 Pt (1 at 2.77 and 4 at 2.84 Å) and 6 Zn (2 at 3.05 and 4 at 3.08 Å)"}, "shortest_distances_of_other_pairs_Å": {"In–In": 3.67, "Pt–Pt": 3.8}, "lowest_mixture_of_other_formulas": [{"formula": "PtIn2", "space_group": "Fm-3m", "share_of_atoms": 0.5, "formation_energy_eV_per_atom": -0.608, "structure_is_from": "the Materials Project"}, {"formula": "PtZn2", "space_group": "Cmcm", "share_of_atoms": 0.5, "formation_energy_eV_per_atom": -0.512, "structure_is_from": "Alexandria"}], "energy_above_that_mixture_meV_per_atom": 80}, "structure": {"cell": {"a": 6.932, "c": 3.796}, "sites": [["Pt", "1a", 0, 0, 0], ["Pt", "2d", "1/3", "2/3", 0.5], ["Zn", "3g", 0.255, 0, 0.5], ["In", "3f", 0.5999, 0, 0]], "relaxed_in": "r²SCAN", "before_relaxation": {"source": "a calculated one from the Alexandria database", "space_group": "P-62m", "cell": {"a": 6.883, "c": 3.978}, "sites": [["Pt", "1a", 0, 0, 0], ["Pt", "2d", "1/3", "2/3", 0.5], ["Zn", "3g", 0.2485, 0, 0.5], ["In", "3f", 0.5926, 0, 0]]}}, "notes_on_the_results": {"notes": ["No lower state came from starting with parallel spins."]}, "run_times": {"relaxation_and_ground_state": ["The learned potential PET-MAD, first guess at the structure, which DFT may not use (9 atoms): 11 s on 4 vCPUs (Intel Xeon).", "Our DFT code, r²SCAN single point, 5 runs (9 atoms): from 9 s (96 k-points, spin-polarised) to 21 s (637 k-points) on 4 vCPUs (Intel Xeon), summing to 70 s.", "Our DFT code, r²SCAN relaxation (9 atoms, 270 k-points, 6 steps): 24 s on 4 vCPUs (Intel Xeon).", "Our DFT code, r²SCAN single point with band energies (9 atoms, 396 k-points, bands at 144 k-points): 22 s on 16 vCPUs (Intel Xeon).", "Our DFT code, r²SCAN single point with density of states (9 atoms, 200 k-points, 1,600-point k-mesh for the density of states): 26 s on 4 vCPUs (Intel Xeon).", "Our DFT code, r²SCAN+SOC single point with density of states (9 atoms, 200 k-points, 1,600-point k-mesh for the density of states): 38 s on 16 vCPUs (Intel Xeon).", "Together these used 25 vCPU-minutes."]}}